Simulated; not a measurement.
{"formula": "Ba2Cu4Te4O11Cl4", "space_group": "P-1", "property": "refractive index and optical absorption", "method": {"name": "r²SCAN by independent particles, moved to HSE06's gap, without excitons, local fields, phonons or spin–orbit coupling", "program": "dft", "known_error": "We have no test on magnets, and in our tests on 54 other crystals with direct gaps over 1.2 eV, it missed the refractive index measured below the gap by 3% on average."}, "notes": ["The onsets share the error of HSE06's gap. In our tests on nine magnetic oxides of copper, HSE06's gap was always wider than the measured one, by 1.4 eV on average.", "The remaining notes are on the crystal's structure and ground state.", "r²SCAN can choose the wrong magnetic order, or give one to a crystal that really has none."], "caution": "Some of these results are doubtful; see the notes after them.", "structure": {"cell": {"a": 9.259, "b": 9.263, "c": 12.199, "alpha": 110.76, "beta": 98.45, "gamma": 108.36}, "sites": [["Ba", "2i", 0.0189, 0.2798, 0.0505], ["Ba", "2i", 0.4784, 0.2158, 0.9418], ["Cu", "2i", 0.187, 0.4013, 0.8309], ["Cu", "2i", 0.2266, 0.0975, 0.5147], ["Cu", "2i", 0.2968, 0.4121, 0.4633], ["Cu", "2i", 0.3152, 0.1008, 0.1707], ["Te", "2i", 0.0251, 0.9749, 0.7414], ["Te", "2i", 0.22, 0.7794, 0.2604], ["Te", "2i", 0.2704, 0.745, 0.7609], ["Te", "2i", 0.4507, 0.5246, 0.2375], ["Cl", "2i", 0.1258, 0.4609, 0.3457], ["Cl", "2i", 0.1581, 0.3186, 0.5878], ["Cl", "2i", 0.3698, 0.0424, 0.6429], ["Cl", "2i", 0.4742, 0.298, 0.4125], ["O", "2i", 0.0221, 0.6187, 0.1479], ["O", "2i", 0.0893, 0.0556, 0.1474], ["O", "2i", 0.1262, 0.9476, 0.336], ["O", "2i", 0.1648, 0.1965, 0.8505], ["O", "2i", 0.1938, 0.9077, 0.8462], ["O", "2i", 0.2285, 0.6355, 0.8633], ["O", "2i", 0.2787, 0.873, 0.1516], ["O", "2i", 0.3091, 0.5884, 0.154], ["O", "2i", 0.3308, 0.295, 0.1355], ["O", "2i", 0.4152, 0.4523, 0.8624], ["O", "2i", 0.48, 0.8851, 0.8606]], "relaxed_in": "r²SCAN", "starting_structure": "a calculated one from the Materials Project"}, "values": {"refractive_index_at_long_wavelengths": 1.94, "electronic_permittivity": 3.77, "refractive_index_at_589_nm": 2.0, "refractive_index_at_589_nm_by_polarisation": {"perpendicular to the ab plane": 1.9, "at 32° from b": 2.03, "at 50° from a": 2.06}, "birefringence_at_long_wavelengths": 0.137, "birefringence_at_589_nm": 0.166, "abbe_number": null, "onset_of_direct_absorption_at_1_per_μm_eV": 2.55, "onset_above_band_gap_eV": 0.06, "onset_of_direct_absorption_at_10_per_μm_eV": 4.06, "direct_absorption_at_589_nm_per_μm": 0, "efficiency_of_an_ideal_solar_cell_0.5_μm_thick_by_direct_absorption_percent": 8.0}, "ground_state": {"method": "r²SCAN", "program": "dft", "energy_above_hull_meV_per_atom": 0, "magnetic_order": "antiferromagnetic"}, "notes_on_the_results": {"notes": ["Every transition is moved up by 2.16 eV, which makes the least direct gap 2.50 eV, as in HSE06. That is also its band gap.", "The transition across r²SCAN's least direct gap, at Γ, is forbidden or nearly so: its Kane energy 2|p|²/m is under 0.01 eV. No transition at that point up to 3.0 eV higher has a mean Kane energy of 1 eV.", "The polarisations' onsets lie close together: their spread, from where one reaches 1 per μm to where all do, is 0.05 eV.", "Up to 9 eV, the mean ε₂, smoothed by 0.1 eV, has 5 peaks, of which the lowest in energy and the most prominent are 0.28 at 2.7 eV, 0.88 at 4.1 eV, 2.0 at 5.6 eV and 4.0 at 8.1 eV.", "The mean index rises by 0.0996 from 656 to 486 nm, for an Abbe number of 10.0, which doesn't count, since the crystal absorbs at or near those wavelengths.", "Sunlight (AM1.5G) offers 6.3 mA/cm² above the band gap of 2.50 eV, of which a film 500 nm thick on a mirror, with no reflection at its front, absorbs 4.0. With only the radiative loss of a perfect absorber with that gap, a film's efficiency would be 8.0%. That is as uncertain as the absorption near the edge.", "The shift exceeds the gap that it corrects, so the strength of the absorption near the edge is uncertain. Where that absorption is strong, the index is uncertain too, even at long wavelengths. In a magnet one shift for all transitions is crude, and those within an ion's own shell, which colour many such crystals, are missing. Local fields, which are strong in a molecule or a molecular ion, would lower the index most along its bonds, and can halve the birefringence. If p, d or f levels of Te form a band edge, spin–orbit coupling mixes them, which can brighten a weak or forbidden transition, though not one that parity forbids.", "The remaining notes are on the crystal's structure and ground state.", "The ground state's band edges weren't searched for again with spin–orbit coupling, so its gap with that may be too wide.", "Without a U, the gap in r²SCAN of a compound with moments on an open d shell can be several times too narrow."]}, "run_times": {"this_property": ["HSE06 single point (50 atoms, 8 k-points, spin-polarised): 78 s on 32 vCPUs (AMD EPYC).", "r²SCAN single point with independent-particle optics (50 atoms, 48 k-points, 450 bands, k·p interpolation between the k-points, spin-polarised): 22 min on 16 vCPUs (Intel Xeon).", "r²SCAN single point with independent-particle optics (50 atoms, 48 k-points, 1 k-point for the optics, 79 empty bands, spin-polarised): 8.1 min on 16 vCPUs (AMD EPYC).", "Together these used 8.6 vCPU-hours."]}}